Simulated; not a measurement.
{"formula": "SrNiTeO6", "space_group": "P312", "property": "Seebeck coefficient against doping and temperature", "of": {"carriers": "holes"}, "method": {"name": "Boltzmann equation at a constant relaxation time, on r²SCAN+U's bands with spin–orbit coupling", "program": "The DFT code and BoltzTraP2 26.3.1", "known_error": "In our only tests with gaps over 1 eV in r²SCAN, on three oxides and TiCoSb, whose gaps reach 2.2 eV, it fell short of all 14 measured coefficients, typically by a third."}, "notes": ["BoltzTraP2 interpolated the bands from 73 k-points that symmetry leaves distinct, and misses further points near the edges by about 1 meV.", "Each mass is that of one parabolic band with as many holes and the same conductivity or Seebeck coefficient.", "The values without an axis are for grains of all orientations side by side.", "While one sign of carrier conducts, the coefficient depends on how the relaxation time changes with energy, and not on its length. The second set of values has scattering in proportion to the density of states, which in doped crystals missed measurements by more, nearly always falling short, and sometimes had the wrong sign.", "Doping only moves the Fermi level in the static crystal's bands, which is crude at 10²¹ per cm³. Phonon drag and polarons are left out, and whether the crystal can be so doped or so heated isn't calculated.", "The remaining notes are on the crystal's structure and ground state.", "In a compound of low-spin Fe, Co or Ni without moments, the gap in r²SCAN+U can be too wide as well as too narrow."], "caution": "Some of these results are doubtful; see the notes after them.", "structure": {"cell": {"a": 5.012, "c": 5.459}, "sites": [["Sr", "1a", 0, 0, 0], ["Ni", "1d", "1/3", "2/3", 0.5], ["Te", "1f", "2/3", "1/3", 0.5], ["O", "6l", 0.0079, 0.3811, 0.6956]], "relaxed_in": "r²SCAN+U (U = 2.4 eV on Ni)", "starting_structure": "a calculated one from the Alexandria database"}, "values": {"net_doping_per_cm3": [1e+18, 1e+19, 1e+20, 1e+21], "seebeck_coefficient_microvolt_per_K": {"300 K": [738, 540, 346, 170], "600 K": [827, 629, 431, 237], "900 K": [864, 666, 468, 271]}, "seebeck_coefficient_with_scattering_by_density_of_states_microvolt_per_K": {"300 K": [634, 437, 244, 92], "600 K": [758, 560, 363, 178], "900 K": [818, 620, 422, 229]}, "seebeck_coefficient_by_axis_microvolt_per_K": {"a": {"300 K": [735, 537, 343, 171], "600 K": [834, 636, 438, 244], "900 K": [872, 674, 475, 278]}, "c": {"300 K": [742, 544, 348, 169], "600 K": [819, 620, 422, 226], "900 K": [854, 656, 457, 259]}}, "conductivity_over_relaxation_time_1e18_per_ohm_m_s": {"300 K": [0.0047, 0.047, 0.46, 4.1], "600 K": [0.0032, 0.032, 0.32, 3.0], "900 K": [0.0025, 0.025, 0.25, 2.4]}, "conductivity_over_relaxation_time_by_axis_1e18_per_ohm_m_s": {"a": {"300 K": [0.004, 0.039, 0.39, 3.4], "600 K": [0.0028, 0.028, 0.28, 2.6], "900 K": [0.0022, 0.022, 0.22, 2.1]}, "c": {"300 K": [0.0061, 0.061, 0.6, 5.5], "600 K": [0.0042, 0.042, 0.41, 3.9], "900 K": [0.003, 0.03, 0.3, 2.9]}}, "undoped_seebeck_coefficient_microvolt_per_K": {"900 K": -427}, "undoped_seebeck_coefficient_with_scattering_by_density_of_states_microvolt_per_K": {"900 K": -678}, "undoped_seebeck_coefficient_by_axis_microvolt_per_K": {"a": {"900 K": -610}, "c": {"900 K": 193}}, "undoped_conductivity_over_relaxation_time_1e18_per_ohm_m_s": {"900 K": 7.8e-05}, "undoped_conductivity_over_relaxation_time_by_axis_1e18_per_ohm_m_s": {"a": {"900 K": 9.1e-05}, "c": {"900 K": 5.3e-05}}, "undoped_carriers_of_each_sign_per_cm3": {"900 K": 1e+16}, "fermi_level_below_the_valence_band_top_eV": {"300 K": [-0.15, -0.09, -0.03, 0.04], "600 K": [-0.38, -0.26, -0.14, -0.01], "900 K": [-0.62, -0.44, -0.26, -0.08]}, "conductivity_mass_in_electron_masses": {"300 K": [6.0, 6.0, 6.1, 6.9], "600 K": [8.7, 8.7, 8.7, 9.3], "900 K": [11, 11, 11, 12]}, "seebeck_mass_in_electron_masses": {"300 K": [6.7, 6.7, 6.8, 7.4], "600 K": [6.6, 6.6, 6.6, 6.6], "900 K": [5.9, 5.9, 5.9, 5.8]}, "highest_power_factor_over_relaxation_time_1e10_W_per_m_K2_s": {"300 K": 12, "600 K": 17, "900 K": 17}, "doping_at_that_power_factor_per_cm3": {"300 K": 1e+21, "600 K": 1e+21, "900 K": 1e+21}, "seebeck_coefficient_at_that_power_factor_microvolt_per_K": {"300 K": 170, "600 K": 237, "900 K": 271}, "gap_of_these_bands_eV": 1.91}, "ground_state": {"method": "r²SCAN+U", "program": "dft", "energy_above_hull_meV_per_atom": 5, "magnetic_order": "none"}, "notes_on_the_results": {"notes": ["The holes are so heavy that they may hop rather than move in bands, which the calculation assumes.", "The bands have a gap of 1.91 eV, against a gap of 1.94 eV without spin–orbit coupling.", "Within 0.3 eV of their top, the valence bands have maxima at a point near k = (0.33, 0.33, 0.01) (2 valleys, in one spin–orbit branch), at a point near k = (0.33, 0.33, 0.01) (2 valleys, in one spin–orbit branch, 0.04 eV lower), at a point near k = (0.33, 0.33, 0.25) (2 valleys, in one spin–orbit branch, 0.11 eV lower) and at a point near k = (0.33, 0.33, 0.22) (2 valleys, in one spin–orbit branch, 0.13 eV lower). Here k is in the reciprocal axes of the conventional cell. Valleys with a barrier of under 15 meV between them count as one. Where the coupling parts the spins, a valley that is named for a point may lie beside it.", "The undoped values hang on the gap, and the coefficient above all on the assumption that electrons and holes have the same relaxation time. At 900 K they hold only for a perfect crystal, since a real one's defects can outnumber so few carriers. At 900 K the coefficient can be tens of μV/K off, since the sums count no state over 18 kT from the Fermi level. At 300 and 600 K the gap is too wide for the sums to give them.", "The highest power factor is sought among the dopings of 10¹⁷ to 10²¹ per cm³ that give the coefficient the carriers' own sign, and leave the Fermi level within 0.5 eV of the gap. At 300, 600 and 900 K it is still rising at one of those limits."]}, "run_times": {"this_property": ["r²SCAN+U+SOC single point with band energies, 2 runs (9 atoms, 81 k-points): 8 s (bands at 50 k-points) and 13 s (bands at 55 k-points) on 16 vCPUs.", "BoltzTraP2, band interpolation and Boltzmann transport (9 atoms, 20 bands, 73 irreducible k-points): 12 s on 4 vCPUs (AMD EPYC).", "BoltzTraP2, band interpolation and search for valleys (9 atoms, 20 bands, 73 irreducible k-points): 2 s on 4 vCPUs (AMD EPYC).", "Together these used 6.5 vCPU-minutes."]}}